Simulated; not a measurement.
{"film": "amorphous In–Sn–Zn oxide (In:Sn:Zn = 4:1:1)", "defect": "one added H", "series": "Added H atoms in amorphous In–Sn–Zn oxide (In:Sn:Zn = 4:1:1), from site to site", "method": "Plane-wave PAW DFT in our DFT code, at the one k-point (¼, ¼, ¼) and at the film's own fixed lattice. r²SCAN found the structures, with the middle of a smooth cutoff at 330 eV in the searches and then at 540 eV. HSE06, DD-PBE0 and HISS are single points at those structures, at 510 eV. DD-PBE0 has 1/ε∞ = 0.248 of exact exchange, by the film's calculated ε∞, and HISS is a double range-separated hybrid. An even number of electrons was relaxed without spin, and then tested for a lower magnetic state in r²SCAN, but in the hybrids only at saddles with a narrow gap. \"HSE06, relaxed\" is no single point, but has each structure converged again in HSE06. At each charge DFT relaxed starting structures about the site, and for a full shell that stayed there a learned potential proposed more. The lowest form at the site was taken, which needn't be the lowest in the cell. Where hops were searched, it then settled, step by step, into any lower minimum that it reaches with its electrons kept, either over less than 0.2 eV or, if that minimum is no hop away, by a way no higher than its lowest hop. Values are for the settled form unless they say otherwise. H was searched throughout one sphere, of radius 3.5 Å about an O, so its forms lie at different places. At +1 it's a hydroxyl. At −1 it was searched as H⁻ on metal, and separately as a hydroxyl beside two electrons that metals trap within 4.2 Å of the H, and a level takes the lower of those in each method unless it says otherwise. That second search mostly began by drawing two metals together as the O between them made way, or by making room for a lone pair on any Sn, Sb or Ge. It had no learned potential, hops or settling, so how fast its form arises is unknown, and charge 0 wasn't started from it. A formation energy has the Fermi level at the conduction edge, counts O from ½O₂ and H from ½H₂ at rest, and has Kumagai and Oba's correction for a charge's images. A level (q/q′) is the Fermi level at which those charges tie. Levels are counted from the same method's conduction edge in the perfect cell, with its atoms at rest, so a negative one is in the gap and a positive one in the band. That edge is at Γ, from a 2×2×2 mesh. Electrons that spread over more than a quarter of the atoms are the band's, and give no value. Atoms' shares and charges, lengths and harmonic wavenumbers are r²SCAN's. A free energy adds the ideal gas and three modes for each atom that comes or goes, and no other change in the film's vibrations or edges. To see whether the glass itself had relaxed, each full shell's form was undone, with any missing O put back in the best of up to 25 holes. A form one hop away wasn't, and may include such a gain. It's the end of one of the lowest few hops, and others may end lower. A metal counts as bonded to O and to H within 2.65 and 2.45 Å for In, 2.6 and 2.35 Å for Sn and 2.5 and 2.25 Å for Zn. A bond to O is broken or made if it passes that by 0.15 Å on both sides. Coordinates are in Å from the O, the vacant site, the H or the middle of two H.", "film's_making": "The film is modelled by 6 cubic and periodic cells of 150 atoms, with no surface and no hydrogen of their own. They're fully oxidised (In at +3, Sn at +4, Zn at +2), so no cation dopes them, and they have no carriers. A learned potential cooled each from a melt, at 30 K/ps from 1,900 to 700 K, at no pressure. Its cations began mixed at random, and cells so small can't show whether they would separate. r²SCAN relaxed the cells to zero pressure, though a cube keeps a shear stress, mostly of 1 to 2 GPa, and aged them: it put a vacancy (neutral, and +2) or a proton at each O, or a hydride beside each metal atom, relaxed, undid that and relaxed again, and kept forms that were over 0.04 eV lower with no O–O or metal–metal bond. A wider search can still find lower ones. A sputtered or ALD film isn't made so, and its structure may differ.", "known_errors": "A random sample of defects was repeated, across some tens of amorphous oxides of In or Sn with various other cations. At the same structures, 34 r²SCAN levels differed in VASP by 0.03 eV, and 70 formation energies by 0.05 (root mean squares; 2 and 4% of the gap). From each method's conduction edge, 136 levels lay on average 0.53 eV higher in r²SCAN than in the RPA with G₀W₀'s edge, and 0.38 higher in HSE06 (20 and 14% of G₀W₀'s gap). DD-PBE0's and HISS's differed from the RPA's by 2 and 4% of it (root mean squares), though their gaps are 19 and 23% wider. None of those was a one-electron level, or that of a hydroxyl's own search. At 16 sites in ten oxides with other cations than In, Ga and Zn, about 50% more starts were added to r²SCAN's search for a hydroxyl at −1. Fourteen kept their energy within 0.05 eV. One came out 0.09 eV higher, and one 0.74 lower, which lowers its level by about a third of r²SCAN's gap. The following tests are of the same methods in amorphous In–Ga–Zn oxides. At 34 sites r²SCAN's search was repeated with twice the effort and another seed. Of their 60 forms, 49 kept their energy within 0.05 eV. Seven came out lower, by up to 0.4 eV (about 30% of r²SCAN's gap), and four higher, by up to 0.75. Forms in five compositions were relaxed again in cells eight times as large, in r²SCAN at the lower cutoff and with no new search. Some bare vacancies then gave their electrons to the band, and fell by 0.4 to 1.5 eV (30% of r²SCAN's gap or more), so the small cell can hold forms that a film wouldn't. They were all three neutral ones whose filled level lay within 0.3 eV of the conduction edge, three of 13 from there to 0.7, and seven of nine at +1 within 0.6, but none of 13 deeper forms. With electrons kept at the defect, 39 levels moved by 0.05 eV (root mean square; 4% of that gap), and 81 formation energies by 0.06, but 20 others, in which more than five atoms move over 0.5 Å, by 0.18 (15%). Those tests were made before the hydroxyl was searched at −1. With about twice the starts its energy stayed within 0.05 eV at 17 of 24 sites, fell at six, by up to 0.3 eV (about 25% of r²SCAN's gap), and rose at one, by 0.4. A site then also starts from the whole cell's other minima, which lowered about one in eight, by a median of 0.3 eV and up to 1.2. Others may be missed by as much. In cells eight times as large, 20 forms with two electrons trapped beside one H were relaxed again too. Five of the nine whose filled level lay over r²SCAN's conduction edge or within 0.3 eV of it gave them to the band, but none of 11 deeper ones. With their electrons kept, their levels moved by 0.05 eV (root mean square; 3% of r²SCAN's gap). With the hydroxyl, 13 r²SCAN levels differed in VASP by 0.02 eV (2% of the gap), and 11 lay on average 0.57 eV over the RPA's, HSE06's 0.36 over, DD-PBE0's 0.04 under and HISS's 0.06 over (19, 12, 1 and 2% of G₀W₀'s gap). The correction for images puts its whole charge at the H, which by a model of two point charges lowers its level by about 0.02 eV.", "lab_check": "Nothing that this method gives for defects in this film has been checked against measurements. Against six measured amorphous oxides with Sn or Mg, HSE06's gaps were on average 31% too narrow, and HISS's and DD-PBE0's 12 and 15% off (root mean squares). What follows is of the same method in oxides of In, Ga and Zn alone. We found no measured thermodynamic level or formation energy of this defect in an amorphous film, so those and their trends with composition are unchecked. r²SCAN and HSE06 make H a shallow donor in crystalline ZnO, In₂O₃ and β-Ga₂O₃, as H or muonium is observed to be, while DD-PBE0 and HISS put its (+1/−1) level 0.3 eV under β-Ga₂O₃'s conduction edge. In dense amorphous InGaZnO₄ each method makes the lowest H⁺ stabler than the lowest H⁻ up to the conduction edge, in all eight cells, and in HSE06 no neutral atom was stable at any of 58 sites, as measured carriers and muons imply. A hydroxyl beside two trapped electrons, which was searched after that check, is stabler than the cell's lowest H⁺ at the edge in one of them in DD-PBE0 and HISS, and in none in r²SCAN or HSE06. With no bar set, H⁻'s filled level there (at the 50 or so sites where it stood out from the valence band) was on average 27% shallower in HSE06 than a measured state that grows with H but may be OH's, and 3 to 6% deeper in HISS and DD-PBE0. Five of hydrogen's harmonic wavenumbers in crystalline ZnO and In₂O₃ were 5.3% from measured ones in r²SCAN (root mean square, with the stretches' anharmonicity taken out), which just misses our bar of 5%. HSE06's gap of amorphous InGaZnO₄ is 21% under measured ones, and DD-PBE0's and HISS's are 8 to 9% over.", "cell": {"atoms": "In40 Sn10 Zn10 O90", "side_Å": 12.47, "film's_density_g/cm³": 6.72}, "site": "cell 6, site 86, an O that was chosen at random, apart from its cell's others", "cell's_gap_eV": {"r²SCAN": 1.08, "HSE06": 2.05, "DD-PBE0": 2.72, "HISS": 2.98, "HSE06, relaxed": 2.11}, "calculated_static_permittivity_in_the_correction": 15.4, "charges": [{"charge": "+1", "starting_structures": "57, of which 24 went to another place or bonding", "hydrogen_is": "a hydroxyl", "hydrogen": [{"nearest_O_Å": 1.029, "next_O_Å": 1.48, "between_those_O_Å": 2.47, "nearest_O's_metals": "In at 2.13 Å (6 O), In at 2.15 Å (6 O), In at 2.49 Å (6 O)", "Bader_charge_e": 0.63}], "from_the_chosen_site_Å": 3.93, "film's_change": {"furthest_move": "O by 0.41 Å", "bonds_broken": "2 In–O"}, "atoms_within_3.5_Å_xyz": "H 0.00 0.00 0.00; O -0.74 0.39 -0.60; O 0.82 -1.00 0.73; In -1.16 -1.96 0.88; Sn 2.31 -1.33 -0.77; In -0.27 2.12 -1.78; In -2.73 0.74 0.08; In 1.09 -0.04 2.67; O 1.17 -1.08 -2.50; In -1.05 -1.11 -2.57; O 2.88 0.56 -0.59; O -1.24 -2.67 -1.18; O 0.13 1.88 2.67; O -0.85 -1.45 2.93; O -3.09 -1.36 0.33", "H's_wavenumbers_cm⁻¹": [2459, 1261, 1025], "formation_energy_eV": {"r²SCAN": -0.98, "HSE06": -0.92, "DD-PBE0": -0.63, "HISS": -0.59, "HSE06, relaxed": -0.9}, "of_which_the_images'_correction_in_r²SCAN_eV": 0.09, "a_lower_form_one_hop_away": {"hop": "the proton moves to another O", "barrier_in_r²SCAN_eV": 0.25, "formation_energy_eV": {"r²SCAN": -1.32, "HSE06": -1.19, "DD-PBE0": -0.9, "HISS": -0.82, "HSE06, relaxed": -1.17}}, "to_add_for_a_free_energy_eV": {"for its H, against 0.05 bar of H₂": {"100 °C": 0.41, "250 °C": 0.54}}}, {"charge": "0", "searched_without": "any start from the hydroxyl beside trapped electrons, which with one electron may be a form too, and the lowest", "starting_structures": "2, of which 2 gave electrons to the conduction band", "no_form": "r²SCAN found none here, and the hybrids weren't tried."}, {"charge": "−1", "searched_as": "H⁻ on metal", "starting_structures": "45, of which 10 went to another place or bonding and 18 gave electrons to the conduction band", "hydrogen_is": "H on metal", "hydrogen": [{"nearest_O_Å": 2.252, "its_metals": "In at 1.75 Å (5 O), In at 2.07 Å (5 O)", "Bader_charge_e": -0.42}], "from_the_chosen_site_Å": 2.95, "film's_change": {"furthest_move": "O by 0.99 Å", "move_over_0.5_Å": "2 O", "bonds_broken": "1 In–O", "bonds_made": "1 Sn–O"}, "atoms_within_3.5_Å_xyz": "H 0.00 0.00 0.00; In -0.87 -0.37 -1.48; In -0.36 1.36 1.52; O -1.28 -0.47 1.79; O 1.49 0.19 -1.73; O 1.54 0.34 1.83; O 0.13 2.57 -0.15; In 2.64 -0.25 0.05; In 0.44 -1.49 2.23; O -2.69 0.54 -0.51; O -0.73 -2.54 -1.17; O 1.76 -2.32 0.25; Zn 1.05 2.09 -1.97; O -0.82 1.67 -2.47; In -1.88 2.71 -0.93", "H's_wavenumbers_cm⁻¹": [1733, 948, 625], "highest_filled_Kohn–Sham_level_with_over_8%_on_H,_where_near_or_over_the_valence_edge_eV": {"r²SCAN": -0.62, "HSE06": -1.39, "DD-PBE0": -2.05, "HISS": -2.19, "HSE06, relaxed": -1.43}, "formation_energy_eV": {"r²SCAN": 2.51, "HSE06": 2.42, "DD-PBE0": 2.12, "HISS": 2.09, "HSE06, relaxed": 2.38}, "of_which_the_images'_correction_in_r²SCAN_eV": 0.08, "a_lower_form_one_hop_away": {"hop": "H moves among the metals", "barrier_in_r²SCAN_eV": 0.33, "formation_energy_eV": {"r²SCAN": 2.11, "HSE06": 1.93, "DD-PBE0": 1.63, "HISS": 1.5, "HSE06, relaxed": 1.89}}, "to_add_for_a_free_energy_eV": {"for its H, against 0.05 bar of H₂": {"100 °C": 0.32}}}, {"charge": "−1", "searched_as": "a hydroxyl beside two trapped electrons", "starting_structures": "112, of which 91 gave electrons to the conduction band, 12 went to another place or bonding and 1 trapped their charge elsewhere in the film", "hydrogen_is": "a hydroxyl", "hydrogen": [{"nearest_O_Å": 0.987, "next_O_Å": 1.7, "between_those_O_Å": 2.67, "nearest_O's_metals": "In at 2.14 Å (6 O), In at 2.19 Å (6 O), In at 2.29 Å (5 O)", "Bader_charge_e": 0.59}], "trapped_electrons": {"of_the_highest_filled_level": "Sn with 4 O has 23% (and gains 0.87 e), In with 5 O has 10% (and gains 0.30 e)", "closest_of_those_metals": "Sn–In at 2.87 Å, against 3.88 in the perfect film"}, "from_the_chosen_site_Å": 2.81, "film's_change": {"furthest_move": "O by 2.22 Å", "move_over_0.5_Å": "6 O, 1 In and 2 Sn", "bonds_broken": "5 In–O and 3 Sn–O", "bonds_made": "4 In–O and 3 Sn–O"}, "atoms_within_3.5_Å_xyz": "H 0.00 0.00 0.00; O -0.81 0.15 0.55; O 1.21 0.02 -1.19; In -0.75 2.27 0.33; Sn 2.27 -0.87 0.39; O 0.78 -2.14 0.98; In -2.12 -0.33 -1.26; O -1.33 1.65 -1.60; In -1.05 -1.51 1.97; O 1.83 0.25 2.14; O -1.70 -2.29 -0.01; O 1.45 2.54 0.23; Sn 2.35 1.72 -1.47; In 0.63 -1.41 -2.89; Sn 0.06 -3.21 -0.73; O -0.71 2.09 2.64", "H's_wavenumbers_cm⁻¹": [3250, 1061, 995], "trapped_electrons'_Kohn–Sham_level_eV": {"r²SCAN": -0.19, "HSE06": -0.75, "DD-PBE0": -1.39, "HISS": -1.35, "HSE06, relaxed": -0.84}, "formation_energy_eV": {"r²SCAN": 2.62, "HSE06": 2.53, "DD-PBE0": 2.23, "HISS": 2.46, "HSE06, relaxed": 2.49}, "of_which_the_images'_correction_in_r²SCAN_eV": 0.03, "relaxed_at_+1,_in_r²SCAN_at_the_lower_cutoff": {"over_the_form_given_at_+1_eV": 1.1, "film's_furthest_atom_from_its_first_place_Å": 0.75}}], "level_(+1/−1)_from_the_conduction_edge_eV": {"r²SCAN": 1.75, "HSE06": 1.67, "DD-PBE0": 1.37, "HISS": 1.34, "HSE06, relaxed": 1.64}, "that_level_with_each_form_at_−1_eV": {"searched as H⁻ on metal": {"r²SCAN": 1.75, "HSE06": 1.67, "DD-PBE0": 1.37, "HISS": 1.34, "HSE06, relaxed": 1.64}, "searched as a hydroxyl beside two trapped electrons": {"r²SCAN": 1.8, "HSE06": 1.73, "DD-PBE0": 1.43, "HISS": 1.53, "HSE06, relaxed": 1.7}}, "that_level_with_the_lower_forms_one_hop_away_eV": {"r²SCAN": 1.71, "HSE06": 1.56, "DD-PBE0": 1.27, "HISS": 1.16, "HSE06, relaxed": 1.53}, "stable_charge_at_the_conduction_edge,_before_any_hop": {"r²SCAN": "+1", "HSE06": "+1", "DD-PBE0": "+1", "HISS": "+1", "HSE06, relaxed": "+1"}, "those_methods_agree_on_it": true, "notes": ["At charge +1, it settled outside the places or the bonding that were searched, and the values are for where it went.", "In the second form at −1, in r²SCAN, the highest filled level lies over the conduction edge or within 0.3 eV of it, so in a larger cell the band may take its electrons.", "In the second form at −1, the film doesn't go back once the defect is undone, but in r²SCAN stays 0.27 eV over where it began."], "note_on_the_runs": "A run of rough relaxations has up to four, with the time of all and the steps of the longest.", "run_times": ["rough r²SCAN relaxations of a search, in our DFT code, 64 runs (150 to 151 atoms): 68 to 1,450 s each on 4 vCPUs (AMD EPYC, AMD EPYC 9755, Intel Xeon).", "relaxations with a learned potential, and not DFT, 2 runs (151 atoms): 3 to 9 s each on one shared H100.", "r²SCAN relaxation and single point, in our DFT code, 5 runs (150 to 151 atoms): 163 to 626 s each on 8 vCPUs (AMD EPYC, Intel Xeon).", "single points in HSE06, DD-PBE0, HISS, with the search for lower states, in our DFT code, 4 runs (150 to 151 atoms): 36 to 45 s each on one H100.", "HSE06 relaxation and single point, in our DFT code, 4 runs (150 to 151 atoms): 20 to 32 s each on one H100.", "r²SCAN force constants by finite differences, in our DFT code, 3 runs (151 atoms): 275 to 598 s each on 8 vCPUs (AMD EPYC, Intel Xeon).", "the molecule H₂ in each method, in our DFT code (2 atoms): 56 s on one H200.", "single points in r²SCAN, HSE06, DD-PBE0, HISS, with the search for lower states, in our DFT code (150 atoms): 2,553 s on 32 vCPUs (AMD EPYC).", "single points in HSE06, with the search for lower states, in our DFT code (150 atoms): 931 s on 32 vCPUs (AMD EPYC 9755)."]}